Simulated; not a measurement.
{"material": "amorphous Al₂Hf₂O₇ on GaAs", "family": "amorphous insulators on silicon, germanium and other cubic channels", "design": {"channel": "GaAs", "host": "Hf", "guest": "Al", "share": 0.5, "nitrogen": 0}, "what": "one cell of amorphous Al₂Hf₂O₇", "formula": "Al20Hf20O70", "method": "Quenched from the melt with the learned potential PET-MAD, which also gave the vibrations, and relaxed with its cell in r²SCAN (our DFT code). The gap with vibrations is from one snapshot, so its difference from the gap at rest is noisy. A gap is at Γ. It passes over one filled level for every 20 anions, and up to as many empty ones that are spread over fewer than ten atoms. The optical permittivity is from r²SCAN in VASP.", "check_against_measurements": {"summary": "This method failed its check, against internal photoemission from one group on 12 channels and photoemission from seven groups on silicon. Between channels, a change in the insulator's conduction edge over the channel's valence edge was 0.68 eV off (root mean square), where 0.5 was allowed and predicting no change gives 0.70. A change of insulator was 0.69 eV off for electrons, against 0.64, and 0.87 for holes, against 0.92. Without silica, both were about twice as far off as predicting no change. Against internal photoemission, the conduction edges of insulators other than silica lay 0.5 eV too low on silicon, on average, and 0.5 eV too high on germanium. Barriers for holes were 0.7 eV too high on average, and Al₂O₃'s and HfO₂'s on silicon 0.9 to 2.3 eV too high. Nine of the alloy channels weren't compared, SiGe among them. The channel's gap, which the barrier for electrons subtracts, is unchecked, as are the density, the permittivity and the bonds.", "properties": {}}, "caveats": ["By our own rule, a cell is partly crystallised if its cations' strongest Bragg peak is over half a perfect crystal's. Glassy ones have 0.15 to 0.4 of it, and some lie between.", "The hybrid's gaps of these glasses can miss those of real films by about 2 eV either way. Silica's is 9.9 eV against a measured 8.9 (Afanas'ev and Stesmans, 2000)."], "quench_ps": 14.1, "partly_crystallised": false, "density_g_cm3": 6.35, "optical_permittivity_zz": 3.397, "gap_ev": {"r2scan": 4.904, "hse06": 5.975, "dielectric_dependent_pbe0": 7.151, "dielectric_dependent_pbe0_with_vibrations": 6.899}, "cations": {"Al": {"anions_around": 4.55, "median_bond_angstrom": 1.807}, "Hf": {"anions_around": 6.3, "median_bond_angstrom": 2.112}}, "largest_force_left_ev_angstrom": 0.035, "structure_from_learned_potential": {"lattice_angstrom": [[11.104, 0.0, 0.0], [0.0, 11.104, 0.0], [0.0, 0.0, 11.104]], "sites_fractional": [["Al", 0.8036, 0.0852, 0.2754], ["O", 0.5436, 0.5165, 0.6985], ["O", 0.5083, 0.0862, 0.8491], ["Al", 0.7597, 0.2587, 0.68], ["O", 0.274, 0.4032, 0.3376], ["O", 0.5538, 0.6606, 0.4867], ["O", 0.6105, 0.8568, 0.0518], ["Hf", 0.3817, 0.7162, 0.4901], ["O", 0.6642, 0.7559, 0.2496], ["O", 0.1622, 0.3473, 0.5446], ["O", 0.4735, 0.36, 0.8904], ["O", 0.0439, 0.3158, 0.2139], ["O", 0.7717, 0.0911, 0.4333], ["O", 0.5077, 0.265, 0.3025], ["Hf", 0.2378, 0.9354, 0.6147], ["Al", 0.8737, 0.0213, 0.9708], ["Hf", 0.1618, 0.4994, 0.4354], ["O", 0.6373, 0.7748, 0.7853], ["Al", 0.3905, 0.3559, 0.2422], ["Hf", 0.34, 0.2788, 0.0049], ["O", 0.3737, 0.0288, 0.6833], ["Al", 0.6924, 0.7278, 0.0981], ["Al", 0.5153, 0.113, 0.6817], ["O", 0.7939, 0.2704, 0.8325], ["Hf", 0.2039, 0.6062, 0.7093], ["O", 0.1123, 0.8339, 0.2219], ["O", 0.7337, 0.5424, 0.3882], ["O", 0.0525, 0.5621, 0.6254], ["O", 0.5281, 0.3781, 0.4982], ["Hf", 0.987, 0.7351, 0.9563], ["Hf", 0.5587, 0.9089, 0.2338], ["O", 0.1871, 0.6959, 0.8683], ["O", 0.2983, 0.4749, 0.7631], ["O", 0.7963, 0.4024, 0.6124], ["Al", 0.9467, 0.2653, 0.8597], ["Al", 0.785, 0.5205, 0.0054], ["O", 0.5235, 0.2094, 0.0653], ["Hf", 0.9837, 0.3116, 0.5615], ["O", 0.6022, 0.8929, 0.4121], ["O", 0.609, 0.2435, 0.7161], ["O", 0.9381, 0.7167, 0.7784], ["Hf", 0.6279, 0.2341, 0.911], ["Al", 0.9082, 0.2609, 0.1446], ["O", 0.9807, 0.906, 0.0321], ["O", 0.5422, 0.1152, 0.5201], ["Al", 0.4673, 0.237, 0.4578], ["Al", 0.1765, 0.6882, 0.2029], ["Hf", 0.3466, 0.7222, 0.949], ["Hf", 0.8105, 0.8267, 0.7044], ["O", 0.9587, 0.312, 0.0055], ["Al", 0.0163, 0.9627, 0.1842], ["O", 0.2666, 0.7164, 0.3481], ["O", 0.2804, 0.1416, 0.9189], ["Hf", 0.8965, 0.5441, 0.3094], ["Hf", 0.7253, 0.7397, 0.4245], ["Al", 0.2516, 0.2241, 0.5935], ["O", 0.7709, 0.2456, 0.2263], ["Hf", 0.2393, 0.9135, 0.325], ["O", 0.8869, 0.7124, 0.3493], ["O", 0.389, 0.2636, 0.6595], ["O", 0.0845, 0.6435, 0.0735], ["O", 0.4135, 0.883, 0.9022], ["O", 0.7414, 0.5506, 0.8444], ["O", 0.4844, 0.6071, 0.9131], ["O", 0.4316, 0.4366, 0.118], ["O", 0.8328, 0.6964, 0.036], ["O", 0.1407, 0.1249, 0.6512], ["O", 0.31, 0.7061, 0.1139], ["O", 0.9676, 0.946, 0.6697], ["O", 0.6468, 0.9922, 0.6805], ["O", 0.9766, 0.1083, 0.8728], ["O", 0.6532, 0.0569, 0.2215], ["Hf", 0.6162, 0.9367, 0.8821], ["O", 0.0935, 0.5618, 0.2737], ["O", 0.6787, 0.3846, 0.0047], ["Hf", 0.8959, 0.5381, 0.7354], ["Hf", 0.9415, 0.0235, 0.4962], ["O", 0.9931, 0.3608, 0.7419], ["O", 0.6444, 0.584, 0.0732], ["O", 0.9081, 0.0956, 0.1261], ["O", 0.3526, 0.8951, 0.4749], ["O", 0.023, 0.1816, 0.4309], ["O", 0.7975, 0.8829, 0.5279], ["O", 0.1429, 0.0559, 0.241], ["O", 0.8089, 0.9067, 0.8694], ["O", 0.2049, 0.3974, 1.0], ["O", 0.9163, 0.9734, 0.3117], ["O", 0.7753, 0.6533, 0.6145], ["Al", 0.4338, 0.3994, 0.7367], ["Al", 0.6122, 0.2116, 0.195], ["O", 0.1213, 0.9475, 0.4719], ["O", 0.2976, 0.2402, 0.1788], ["O", 0.2917, 0.762, 0.6499], ["O", 0.8775, 0.1718, 0.6178], ["Al", 0.5398, 0.4787, 0.0133], ["O", 0.1888, 0.9475, 0.7975], ["Al", 0.6612, 0.0037, 0.5138], ["Al", 0.3403, 0.0171, 0.8457], ["Hf", 0.1677, 0.219, 0.3087], ["Al", 0.6046, 0.6212, 0.8032], ["O", 0.3888, 0.9414, 0.232], ["O", 0.307, 0.184, 0.4452], ["O", 0.9774, 0.4404, 0.4341], ["O", 0.7184, 0.0804, 0.9633], ["Al", 0.0621, 0.037, 0.763], ["O", 0.8729, 0.4779, 0.1428], ["O", 0.9545, 0.5304, 0.9195], ["Hf", 0.6417, 0.4987, 0.5398], ["Hf", 0.0587, 0.4598, 0.0682], ["O", 0.2904, 0.5682, 0.5392]]}, "structure_after_r2scan": {"lattice_angstrom": [[10.794, 0.019, 0.019], [0.019, 11.18, 0.04], [0.019, 0.04, 11.332]], "sites_fractional": [["Al", 0.8024, 0.0849, 0.2789], ["O", 0.5475, 0.511, 0.6999], ["O", 0.5049, 0.0867, 0.849], ["Al", 0.7588, 0.2589, 0.683], ["O", 0.274, 0.3996, 0.3406], ["O", 0.5581, 0.6627, 0.4916], ["O", 0.6088, 0.8559, 0.0497], ["Hf", 0.3855, 0.7277, 0.4889], ["O", 0.6655, 0.7552, 0.2456], ["O", 0.164, 0.346, 0.5485], ["O", 0.4696, 0.3573, 0.8926], ["O", 0.0443, 0.3181, 0.2108], ["O", 0.7662, 0.0865, 0.4327], ["O", 0.5099, 0.2662, 0.3002], ["Hf", 0.2318, 0.9371, 0.615], ["Al", 0.8761, 0.0174, 0.9696], ["Hf", 0.1636, 0.4967, 0.4423], ["O", 0.6372, 0.7717, 0.787], ["Al", 0.3887, 0.3568, 0.2405], ["Hf", 0.3385, 0.2692, 0.0083], ["O", 0.3676, 0.0322, 0.6846], ["Al", 0.6897, 0.7255, 0.0959], ["Al", 0.5109, 0.1162, 0.6827], ["O", 0.7943, 0.2716, 0.8319], ["Hf", 0.2038, 0.6131, 0.7069], ["O", 0.1167, 0.8381, 0.222], ["O", 0.7373, 0.5453, 0.3924], ["O", 0.0523, 0.5601, 0.6241], ["O", 0.5301, 0.3758, 0.4979], ["Hf", 0.9938, 0.7326, 0.9564], ["Hf", 0.5577, 0.9096, 0.2279], ["O", 0.1875, 0.6947, 0.87], ["O", 0.3, 0.4826, 0.756], ["O", 0.7973, 0.3998, 0.6133], ["Al", 0.9505, 0.2659, 0.8611], ["Al", 0.7842, 0.521, 0.0083], ["O", 0.5228, 0.2066, 0.0649], ["Hf", 0.9816, 0.3099, 0.5622], ["O", 0.5966, 0.8927, 0.4056], ["O", 0.6058, 0.2436, 0.7201], ["O", 0.9441, 0.7143, 0.7805], ["Hf", 0.6279, 0.2329, 0.911], ["Al", 0.9121, 0.2542, 0.141], ["O", 0.9818, 0.902, 0.0334], ["O", 0.5403, 0.1174, 0.5234], ["Al", 0.4711, 0.2372, 0.4519], ["Al", 0.1831, 0.6936, 0.2059], ["Hf", 0.3503, 0.7223, 0.9486], ["Hf", 0.8112, 0.8208, 0.7042], ["O", 0.9546, 0.3124, 0.0046], ["Al", 0.0166, 0.9633, 0.1828], ["O", 0.2863, 0.7321, 0.3405], ["O", 0.2733, 0.1346, 0.9254], ["Hf", 0.9028, 0.5455, 0.3084], ["Hf", 0.7249, 0.7409, 0.4165], ["Al", 0.2525, 0.2212, 0.5946], ["O", 0.774, 0.2428, 0.226], ["Hf", 0.241, 0.9205, 0.3273], ["O", 0.8914, 0.7128, 0.3492], ["O", 0.3851, 0.2624, 0.6689], ["O", 0.0875, 0.6415, 0.0811], ["O", 0.4131, 0.8826, 0.8973], ["O", 0.7431, 0.5468, 0.8498], ["O", 0.4844, 0.6025, 0.9102], ["O", 0.4286, 0.4341, 0.1171], ["O", 0.8317, 0.6942, 0.0295], ["O", 0.1331, 0.1259, 0.6485], ["O", 0.3167, 0.7101, 0.1108], ["O", 0.9672, 0.9441, 0.6656], ["O", 0.6392, 0.9888, 0.6794], ["O", 0.9758, 0.1088, 0.8726], ["O", 0.6527, 0.0567, 0.2187], ["Hf", 0.6149, 0.9362, 0.8788], ["O", 0.1014, 0.5754, 0.2903], ["O", 0.6793, 0.3823, 0.0064], ["Hf", 0.8975, 0.5364, 0.7377], ["Hf", 0.9385, 0.0228, 0.4955], ["O", 0.9956, 0.3571, 0.7418], ["O", 0.64, 0.5823, 0.0754], ["O", 0.9123, 0.0925, 0.1225], ["O", 0.3522, 0.905, 0.4787], ["O", 0.0181, 0.1829, 0.4307], ["O", 0.7915, 0.8771, 0.5294], ["O", 0.1408, 0.0598, 0.2443], ["O", 0.8125, 0.9063, 0.8643], ["O", 0.2065, 0.3926, 0.9932], ["O", 0.915, 0.9731, 0.3106], ["O", 0.7769, 0.6453, 0.6273], ["Al", 0.4337, 0.3963, 0.7405], ["Al", 0.6124, 0.2111, 0.192], ["O", 0.1172, 0.9493, 0.4707], ["O", 0.2955, 0.2406, 0.1807], ["O", 0.2912, 0.7675, 0.6485], ["O", 0.8729, 0.1691, 0.6175], ["Al", 0.5372, 0.4763, 0.0126], ["O", 0.183, 0.948, 0.7963], ["Al", 0.6537, 0.9987, 0.5145], ["Al", 0.3345, 0.0166, 0.8447], ["Hf", 0.1649, 0.2212, 0.3111], ["Al", 0.6068, 0.6176, 0.8012], ["O", 0.3886, 0.9574, 0.2308], ["O", 0.3073, 0.1848, 0.4475], ["O", 0.9772, 0.4364, 0.433], ["O", 0.7185, 0.0773, 0.9615], ["Al", 0.0548, 0.0383, 0.7599], ["O", 0.8753, 0.4857, 0.1433], ["O", 0.9632, 0.5306, 0.9192], ["Hf", 0.6433, 0.4984, 0.5409], ["Hf", 0.0601, 0.4597, 0.062], ["O", 0.2891, 0.581, 0.5349]]}, "run_times": ["r²SCAN and HSE06 on the channel's crystal in our DFT code (8 atoms): 46 s on 16 vCPUs (Intel Xeon).", "melt, quench and vibrations of the glass with PET-MAD, 6 runs (110 atoms): 1,183 to 3,055 s each on 4 vCPUs (AMD EPYC, Intel Xeon).", "r²SCAN relaxation of the glass in our DFT code, 6 runs (110 atoms): 103 to 421 s each on 16 vCPUs (AMD EPYC, Intel Xeon).", "levels of the glass in our DFT code, once with HSE06 and twice with dielectric-dependent PBE0, 6 runs (110 atoms): 289 to 497 s each on 16 vCPUs (AMD EPYC).", "melt and quench of the insulator on the channel with PET-MAD, 10 runs (243 atoms): 482 to 1,352 s each on 16 vCPUs (AMD EPYC, Intel Xeon).", "r²SCAN relaxation of the stack in our DFT code, 10 runs (243 atoms): 328 to 723 s each on 16 vCPUs (AMD EPYC, Intel Xeon)."]}